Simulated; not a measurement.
{"formula": "ZrVO4", "space_group": "C2/m", "property": "altermagnetism and spin splitting", "method": {"name": "r²SCAN+U (U = 1 eV on V)", "program": "dft", "known_error": "Its classing of a given order agreed with a second analysis for all 137 antiferromagnets in our tests, so it is as sure as the calculated order and structure."}, "notes": ["These values belong to the calculated collinear order, which may well not be the real one, and another order would have others.", "The remaining notes are on the crystal's structure and ground state.", "r²SCAN+U can choose the wrong magnetic order, or give one to a crystal that really has none.", "A U can give moments to a compound with one d electron that really has none, as it does the metal SrVO₃, and VO₂, whose ions really pair."], "caution": "The crystal's structure or ground state is in some doubt; see the notes after the results.", "values": {"is_altermagnet": false, "largest_spin_moment_within_a_sphere_μB": 0.74}, "structure": {"cell": {"a": 12.787, "b": 3.865, "c": 6.688, "beta": 107.46}, "sites": [["Zr", "4i", 0.1047, 0, 0.2123], ["V", "4i", 0.1951, 0, 0.7961], ["O", "4i", 0.0608, 0, 0.8799], ["O", "4i", 0.1284, 0, 0.5388], ["O", "4i", 0.2654, 0, 0.1387], ["O", "4i", 0.3448, 0, 0.7664]], "relaxed_in": "r²SCAN+U (U = 1 eV on V)", "starting_structure": "a calculated one from the Alexandria database"}, "ground_state": {"method": "r²SCAN+U", "program": "dft", "energy_above_hull_meV_per_atom": 53, "magnetic_order": "antiferromagnetic", "kind_of_order_is_decided_in_this_method": false}, "notes_on_the_results": {"notes": ["In the calculated order, spins are parallel out to 4.97 Å, and opposed in all of the V–V pairs at 5.36 Å and in all at 6.36 Å. The real crystal's pattern can be another.", "It isn't an altermagnet, since a translation takes one spin's atoms to the other's, which makes the two spins' bands the same at every k-point. None of the orders that were searched is one.", "The remaining notes are on the crystal's structure and ground state.", "Another structure of this formula, one from Alexandria in space group P2/c, lies 51 meV per atom below the crystal.", "The magnetic order is undecided, since the lowest states are too close to rank with confidence.", "The gap depends on the order: in r²SCAN+U and on the same k-points, another state, with a net moment of 1.0 μB per formula unit, has a gap that is 0.08 eV narrower."]}}